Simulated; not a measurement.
{"material": "amorphous Si₈₅O₉H₆ at 2.171 g/cm³", "nominal_atomic_percent": {"H": 6.0, "O": 9.0, "Si": 85.0}, "how_its_cells_were_made": "Learned potentials (NEPs) cooled 6 melts of about 102 atoms (starting temperature 2600 to 3100 K) at 6.2 to 25 K/ps, at the stated density. Of several coolings of each, the amorphous one of lowest energy was annealed by the learned potential PET-MAD. The amorphous ones were 4 from NEP89 and 2 from the NEP fitted to PBEsol. VASP, in r²SCAN+rVV10 without spin, then relaxed each glass's atoms at 0 K. Springs hindered gas molecules from forming while it was hot, and O from bonding to C or H. The density is an input. So fast a quench leaves far more dangling bonds than a real film has, and the composition may really crystallise or unmix.", "cell": "Number 3 of 6. One cell's values scatter about the glass's.", "atoms_in_the_cell": {"H": 6, "O": 9, "Si": 87}, "structure": {"method": "A learned potential's quench, last relaxed in r²SCAN+rVV10 by our DFT code.", "cubic_cell_side_angstrom": 12.565, "positions_angstrom": {"H": [[7.47, 7.01, 3.56], [7.01, 3.5, 2.44], [6.42, 7.24, 10.0], [9.03, 12.55, 1.41], [9.0, 5.18, 3.17], [10.71, 12.52, 0.22]], "O": [[5.61, 5.44, 8.42], [6.18, 3.38, 9.88], [10.11, 5.65, 11.35], [7.08, 3.69, 7.32], [8.79, 3.27, 11.3], [9.94, 1.0, 10.66], [8.14, 5.07, 9.26], [8.48, 2.07, 8.78], [7.23, 1.17, 10.85]], "Si": [[5.3, 8.29, 7.12], [5.5, 11.72, 7.03], [4.06, 10.15, 7.87], [1.26, 6.04, 9.24], [11.06, 8.81, 4.24], [1.75, 9.99, 7.52], [10.09, 3.42, 5.3], [3.27, 12.25, 4.08], [11.06, 4.03, 1.14], [3.5, 2.51, 7.41], [5.82, 2.62, 2.74], [7.51, 2.11, 7.41], [11.66, 11.4, 0.39], [7.39, 5.98, 0.52], [11.73, 0.57, 3.76], [6.35, 9.35, 4.01], [7.63, 10.82, 7.3], [0.23, 6.5, 7.14], [6.98, 0.71, 3.81], [7.44, 8.33, 12.46], [9.27, 8.84, 11.05], [2.24, 8.48, 0.48], [6.76, 4.39, 8.75], [0.54, 4.5, 3.93], [2.45, 10.43, 11.67], [10.69, 11.74, 8.07], [10.34, 7.78, 2.25], [11.98, 2.92, 6.72], [8.43, 6.43, 2.57], [0.98, 4.57, 6.14], [12.44, 7.52, 10.28], [10.21, 6.84, 10.19], [7.33, 8.82, 6.11], [1.75, 10.51, 3.5], [0.76, 3.9, 10.19], [5.48, 11.58, 4.65], [2.29, 3.06, 3.68], [1.65, 8.05, 6.24], [9.24, 9.99, 8.9], [7.19, 9.91, 1.83], [9.33, 11.99, 6.16], [2.46, 1.45, 5.43], [10.74, 7.22, 6.06], [4.46, 7.92, 3.77], [0.54, 3.64, 0.0], [9.54, 5.4, 8.4], [3.36, 9.41, 2.29], [2.25, 2.73, 1.36], [8.61, 1.91, 10.42], [3.79, 9.44, 10.04], [8.59, 1.53, 5.47], [0.77, 0.52, 9.5], [11.28, 3.04, 3.31], [5.05, 10.47, 0.99], [4.02, 1.63, 11.41], [3.73, 12.17, 0.06], [5.37, 6.96, 8.96], [8.44, 11.79, 2.55], [1.41, 6.39, 2.88], [5.86, 1.76, 10.11], [0.05, 7.85, 12.55], [5.02, 5.38, 0.63], [10.75, 9.24, 0.35], [3.26, 7.13, 9.83], [9.21, 4.57, 12.19], [2.39, 2.25, 9.65], [5.27, 8.88, 11.82], [0.26, 0.91, 5.83], [4.33, 4.06, 4.03], [9.11, 5.51, 6.03], [0.39, 11.87, 7.49], [0.62, 9.58, 9.57], [3.81, 7.03, 12.07], [3.74, 7.08, 5.91], [11.29, 3.43, 8.9], [9.11, 8.06, 7.45], [3.95, 5.93, 2.67], [12.05, 6.2, 1.49], [3.43, 4.63, 6.18], [5.43, 1.24, 7.88], [11.05, 1.13, 9.41], [0.42, 11.36, 11.0], [4.46, 3.07, 0.7], [0.47, 11.97, 2.21], [2.52, 0.44, 1.87], [10.19, 11.23, 4.12], [0.82, 8.45, 4.12]]}}, "density": {"method": "It's an input.", "g_per_cm3": 2.17}, "pressure": {"method": "The static pressure at that density, in r²SCAN+rVV10 by our DFT code.", "known_error": "It was within 1.5 GPa of VASP's in 19 films. It depends on the quench, and isn't a prediction of a deposited film's stress.", "gpa": -0.4}, "thermal_conductivity": {"method": "Calculated by the harmonic theory of Allen and Feldman, in r²SCAN+rVV10 without spin, by our plane-wave PAW DFT code. That relaxed the cell's atoms again at its volume, to 0.003 eV/Å, and found its force constants by perturbation theory, at 500 eV and the k-point (¼, ¼, ¼). They were interpolated to 4×4×4 wavevectors. The long-ranged forces of the Born charges are left out in this cell, where the filled and empty levels at that k-point, which may be a defect's, lie within 0.5 eV, and the levels there are smeared by 0.05 eV. A mode's diffusivity sums its couplings to the others by the heat flux, and we gave that sum's delta function a Gaussian's standard deviation of 1.1 meV, which is four spacings of the lower half of the modes. The modes have Bose–Einstein statistics, and the structure is frozen at every temperature. Anharmonicity, the long free paths of sound waves, any electrons' heat and a film's interfaces are left out.", "known_error": "It failed its check, and can read far too low. For 17 films of silicon nitride, silicon and carbon at room temperature, it gave a median 0.7 of the measured value, and 0.4 to 1.0 for eight in ten. It told them apart no better than one constant does. Hydrogenated silicon came out at a third of the measured value, and a bulk diamond-like carbon at under a tenth. Three carbon films read 0.8 to 1.5 at room temperature, and 0.4 to 0.9 at 100 K.", "cautions": ["Some of these results are doubtful; see the notes after them."], "at_300_k_w_per_m_k": 0.595, "along_x_y_and_z_at_300_k_w_per_m_k": [0.57, 0.613, 0.602], "by_temperature_w_per_m_k": {"100 K": 0.369, "150 K": 0.477, "200 K": 0.537, "250 K": 0.573, "300 K": 0.595, "400 K": 0.619, "500 K": 0.631, "600 K": 0.638}, "notes_on_the_results": {"cautions": ["In this cell, halving or doubling the Gaussian changes the value at 100 K by 11%."]}}, "run_times": ["r²SCAN+rVV10 relaxation, perturbation theory and Allen–Feldman sums in our DFT code (102 atoms): 1,515 s on 16 vCPUs (AMD EPYC)."]}